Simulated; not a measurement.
{"formula": "Zn4P6N12Te", "space_group": "I-43m", "property": "piezoelectric response", "method": {"name": "r²SCAN, from the Berry phases and stresses of strained cells, the Born charges and the vibrations at Γ, at 0 K", "program": "dft", "known_error": "In our tests of r²SCAN on three crystals like wurtzite, d₃₃ was 2 to 20% from the measured one, and a soft crystal's coefficients, or those whose electrons' and atoms' parts largely cancel, can be much further off."}, "notes": ["The coefficients are the independent ones of one domain, in Voigt's notation, with x along a and y in the plane of a and b. e is for a held strain, and d for a free crystal. Both change sign in the inverted crystal.", "The values leave out spin–orbit coupling.", "The remaining notes are on the crystal's structure and ground state.", "The gap in r²SCAN is typically 20 to 30% too narrow, by our tests.", "With spin–orbit coupling a gap in r²SCAN is usually too narrow, so it needn't be nearer the real one than the gap without."], "structure": {"cell": {"a": 8.3}, "sites": [["Zn", "8c", 0.1804, 0.1804, 0.1804], ["P", "12d", 0.25, 0.5, 0], ["N", "24g", 0.1423, 0.1423, 0.4172], ["Te", "2a", 0, 0, 0]], "relaxed_in": "r²SCAN", "starting_structure": "a guess, made by putting other elements into another crystal's structure, and relaxing or resizing it with learned potentials"}, "values": {"largest_longitudinal_e_C_per_m2": 0.15, "largest_longitudinal_d_pC_per_N": 0.7, "largest_shear_d_pC_per_N": 1.3, "size_of_hydrostatic_d_pC_per_N": 0.0, "largest_longitudinal_g_mV_m_per_N": 9.9, "largest_thickness_coupling_k2_percent": 0.1, "largest_shear_thickness_coupling_k2_percent": 0.2, "largest_clamped_film_e31f_C_per_m2": 0.13, "largest_harvesting_figure_GPa": 0.23, "e_C_per_m2": {"e14": 0.13}, "d_pC_per_N": {"d14": 1.3}, "elastic_constants_GPa": {"C11": 254, "C12": 124, "C44": 101}}, "ground_state": {"method": "r²SCAN", "program": "dft", "energy_above_hull_meV_per_atom": 0, "magnetic_order": "none"}, "notes_on_the_results": {"notes": ["The longitudinal e is largest in size along [111], at +0.15 C/m². Of that, −0.37 comes from the electrons with the atoms held, and +0.52 from the atoms' shifts, to which the vibration at 1026 cm⁻¹ (83% N and 17% P, by kinetic energy) gives +0.56.", "A plate's most nearly longitudinal thickness vibration has a coupling k² of up to 0.1%, with the plate's normal along [111]. Along it, the static permittivity with the cell held is 8.4, and the stiffness against stretching is 302 GPa. A shear thickness vibration's k² is up to 0.2%, with the normal along [110]. Its motion is along (x, y, z) = (0.00, 0.00, 1.00), with an e of 0.13 C/m² in size and a stiffness at zero field of 101 GPa. The static permittivity along that normal is 8.4.", "In a film that its substrate holds in the plane, the transverse coefficient e₃₁,f, which is the charge on its faces for a stretch in the plane, is up to 0.13 C/m² in size, with the film's normal along [001]. With that normal, e₃₁,f is −0.13 C/m² for a stretch along (x, y, z) = (0.71, −0.71, 0.00), against +0.13 for one across that. Of the −0.13, +0.32 comes from the electrons with the atoms held, and −0.45 from the atoms' shifts, to which the vibration at 1026 cm⁻¹ (83% N and 17% P, by kinetic energy) gives −0.48. The harvesting figure e₃₁,f²/ε is up to 0.23 GPa, with the normal along [001], where the film's relative permittivity is 8.4.", "In size, the largest longitudinal d is 0.7 pC/N, along [111]. The largest voltage coefficient g of a plate with electrodes on its faces, which is d over the free crystal's permittivity, both along its normal, is 9.9 mV m/N, along [111]. The largest shear coefficient of any cut is 1.3 pC/N in size, with the field along [001], and the shear in the plane normal to the field. The crystal isn't polar, so an equal pressure on all sides gives no polarisation."]}, "run_times": {"this_property": ["r²SCAN DFPT Γ-point phonons, permittivity and Born charges with their ground state (23 atoms, 32 k-points, further k-points of its own for the field's response): 34 s on 16 vCPUs (AMD EPYC).", "r²SCAN single point with Berry-phase polarisation, 3 runs (23 atoms, 4×4×4 k-mesh): 11 to 22 s each on 4 vCPUs (AMD EPYC), summing to 51 s.", "Together these used 12 vCPU-minutes."]}}